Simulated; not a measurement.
{"formula": "BaSr2F6", "space_group": "I4/mmm", "property": "point defect", "of": {"defect": "interstitial H"}, "method": {"name": "r²SCAN supercell at one k-point, searched from several starting structures in PBEsol, relaxed in VASP, given its energies by single points in our DFT code, corrected for its size, and set against HSE06's band edges", "program": "VASP 6.6.1 for the supercells' structures, with our DFT code for their energies, our DFT code for the band edges and the permittivity, and pydefect 0.10.1 for the correction", "known_error": "Hydrogen's levels were 0.07 eV from measured ones on average in eight semiconductors, though in wide gaps it came out deep where a shallow state is also seen; formation energies were 0.5 eV off for Schottky and Frenkel pairs, nearly all in halides, and a like calculation of neutral oxygen vacancies was 0.8 eV off. All those tests but the oxygen vacancies' had VASP's energies for the supercells, and not our DFT code's. The cells weren't relaxed again in our DFT code, which would usually change the energies only slightly."}, "notes": ["Charges from +1 to −1 were calculated, in a supercell of 81 atoms whose images lie 12.5 Å apart. There, at one mean-value k-point, away from Γ, VASP relaxed twelve defect structures with PBEsol, and then, with r²SCAN, the best at each charge that the defect held. A relaxation stops, often at its first step in the second functional, once it is predicted to gain under 4 meV more in the first or 8 meV in the second, and that gain is counted. One that runs out of steps may have up to 50 meV left. The size correction (after Kumagai and Oba) uses a static permittivity of 7.1.", "Only its likeliest places were calculated, so a lower one may have been missed. Only the nearest neighbours are listed, so longer bonds may be left out. HSE06 often makes so wide a gap too narrow, by a few tenths of an eV or, in the widest, by over 2 eV, so levels may lie further from one edge or both than is given, and one just inside the true gap may be missed. The edges' error also passes into the formation energies of charged states, and of those with a shallow or localised carrier.", "The remaining notes are on the crystal's structure and ground state.", "The gap of a halide in r²SCAN is typically 25 to 35% too narrow, by our tests."], "values": {"host_band_gap_eV": 8.66, "stable_charges": [1, -1], "transition_levels": [{"charges": "+1/-1", "above_valence_band_eV": 5.45, "below_conduction_band_eV": 3.21}], "formation_energy_with_fermi_level_at_valence_band_top_eV": {"+1": -3.04, "0": 2.99, "-1": 7.86}, "formation_energy_with_fermi_level_in_mid_gap_eV": 1.29, "growth_for_these_energies": {"favours_the_defect": "most", "chemical_potentials_from_elements_at_0_K_eV": {"H": -0.71}, "in_equilibrium_with": ["H₂ gas at 1000 K and 1 bar"]}}, "structure": {"cell": {"a": 4.177, "c": 17.895}, "sites": [["Ba", "2a", 0, 0, 0], ["Sr", "4e", 0, 0, 0.3295], ["F", "4d", 0, 0.5, 0.25], ["F", "8g", 0, 0.5, 0.0904]], "relaxed_in": "r²SCAN", "starting_structure": "a calculated one from the Alexandria database"}, "ground_state": {"method": "r²SCAN", "program": "our DFT code", "energy_above_hull_meV_per_atom": 14, "magnetic_order": "none"}, "notes_on_the_results": {"notes": ["Aligned by the mean electrostatic potential, HSE06's valence-band top lies 1.03 eV below r²SCAN's, and its conduction-band bottom 0.41 eV above r²SCAN's, whose gap is 7.23 eV with the supercell's settings. Unless it is said below, a deep level stays put while those edges move, so its depth changes by that edge's shift.", "The formation energies and levels are from single points in our DFT code with r²SCAN, at the same k-point, on the structures that VASP relaxed: the perfect cell's and the defect's at charges of +1, 0 and −1. The elements' energies are our DFT code's too, as the chemical potentials are. The structures, the spins and the orbitals that decide which states count are VASP's. So are r²SCAN's own gap and band edges above.", "The level (+1/−1) takes more than one electron at once (negative U), and there the charge 0 lies 0.58 eV higher.", "At a charge of +1, it has 2 F at 1.13 Å. At a charge of −1, it has 8 F at 2.79 Å, 4 Ba at 2.82 Å and 2 Sr at 2.96 Å.", "H₂ is taken as no richer than at 1000 K and 1 bar, and all else is at 0 K. Steam and hydrogen's other gaseous compounds are counted only as solids at 0 K, so in a crystal that hydrogen reduces easily the true formation energy is higher. With the Fermi level less than 3.04 eV above the valence-band top, or less than 0.81 eV below the conduction-band bottom, its energy is below zero, so it would form until it had pushed the Fermi level back."]}, "run_times": {"this_property": ["Our DFT code, r²SCAN single point (9 atoms, 64 k-points): 6 s on 4 vCPUs (AMD EPYC).", "Our DFT code, HSE06 single point with band energies (9 atoms, 75 k-points, bands at 4 k-points): 39 s on 16 vCPUs (AMD EPYC).", "Our DFT code, r²SCAN single point with band energies (9 atoms, 147 k-points, bands at 4 k-points): 7 s on 4 vCPUs (AMD EPYC).", "Our DFT code, r²SCAN DFPT Γ-point phonons, permittivity and Born charges with their ground state (9 atoms, 64 k-points, further k-points of its own for the field's response): 15 s on 16 vCPUs (AMD EPYC).", "pydefect, finite-size charge corrections, 12 runs: 2 to 3 s each on 4 vCPUs, summing to 25 s.", "Our DFT code, r²SCAN single point, 4 runs (1 k-point): from 30 s (81 atoms) to 2.1 min (82 atoms, spin-polarised) on 4 vCPUs (Intel Xeon), summing to 4.8 min.", "Its runs, timed or not, include those on the perfect crystal, and any on an element, but not those behind its hull of competing phases."]}}